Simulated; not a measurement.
{"material": "amorphous Si₅₀Mg₂₇Al₂₃ oxide", "nominal_atomic_percent": {"Al": 8.8, "Mg": 10.33, "O": 61.76, "Si": 19.12}, "how_its_cells_were_made": "The learned potential PET-MAD-S 1.6 cooled 6 melts of about 99 atoms (starting temperature 3800 to 4200 K) at 83 to 92 K/ps, with its pressure corrected to DFT's, to 45% of their starting temperature, and then to 300 K in a few ps. VASP, in r²SCAN+rVV10 without spin, then relaxed each glass's atoms and volume at 0 K. Springs kept the hot anions from pairing. So fast a quench leaves more disorder than a real glass has, and the composition may really crystallise or unmix.", "cell": "Number 1 of 6. One cell's values scatter about the glass's.", "atoms_in_the_cell": {"Al": 8, "Mg": 10, "O": 60, "Si": 19}, "structure": {"method": "A learned potential's quench, last relaxed in r²SCAN+rVV10 by our DFT code.", "cubic_cell_side_angstrom": 10.697, "positions_angstrom": {"Al": [[5.73, 4.74, 7.01], [5.26, 8.41, 5.45], [7.38, 6.33, 0.03], [9.71, 9.84, 4.41], [7.75, 10.42, 9.79], [7.39, 9.83, 1.81], [3.78, 7.1, 7.0], [8.02, 2.57, 6.24]], "Mg": [[6.03, 9.86, 7.64], [2.76, 10.38, 0.9], [1.25, 7.41, 8.56], [7.32, 6.85, 3.18], [0.67, 3.74, 2.07], [9.02, 3.68, 0.51], [5.28, 0.98, 1.65], [0.06, 9.77, 10.32], [6.62, 3.4, 4.02], [3.97, 6.38, 9.64]], "O": [[9.92, 0.49, 3.33], [1.97, 5.36, 1.75], [6.77, 7.69, 4.88], [3.77, 1.29, 0.32], [8.68, 6.23, 4.65], [5.71, 6.98, 10.68], [3.7, 5.08, 3.59], [5.4, 2.51, 9.5], [6.79, 3.26, 7.48], [9.4, 0.29, 9.52], [3.87, 7.42, 5.28], [10.21, 4.61, 3.25], [1.47, 1.95, 2.81], [2.46, 4.16, 5.64], [0.22, 9.88, 5.66], [4.3, 0.03, 8.68], [6.9, 1.74, 5.17], [4.3, 9.23, 0.48], [6.09, 2.75, 2.12], [3.25, 8.01, 8.57], [0.3, 2.23, 9.28], [6.47, 5.11, 2.89], [8.28, 2.63, 9.6], [7.14, 4.59, 0.4], [8.22, 10.16, 5.24], [4.47, 5.59, 7.87], [6.81, 0.12, 0.49], [9.39, 8.46, 3.25], [2.39, 9.83, 7.1], [5.31, 8.17, 7.19], [6.36, 8.37, 2.08], [10.58, 4.85, 0.44], [7.07, 5.71, 6.68], [10.65, 5.05, 5.86], [6.75, 0.11, 3.11], [2.34, 0.49, 4.87], [7.59, 8.98, 8.85], [8.73, 7.69, 6.89], [1.23, 4.04, 7.84], [3.64, 0.3, 2.63], [1.94, 6.37, 10.09], [6.96, 0.74, 8.47], [8.89, 9.26, 0.89], [9.2, 1.93, 7.29], [1.95, 6.43, 7.01], [8.39, 6.77, 1.46], [8.3, 6.51, 9.3], [0.79, 10.62, 1.25], [5.63, 10.16, 5.51], [2.94, 2.29, 8.68], [1.16, 1.44, 6.95], [3.74, 2.53, 4.0], [3.97, 7.12, 1.94], [0.25, 7.46, 1.15], [1.94, 9.93, 9.71], [10.25, 8.27, 8.99], [10.09, 2.3, 1.4], [8.46, 3.72, 5.03], [5.18, 4.05, 5.47], [4.5, 4.71, 1.08]], "Si": [[2.81, 1.27, 3.56], [3.02, 9.64, 8.58], [7.78, 6.87, 5.88], [6.03, 4.26, 1.58], [4.08, 1.51, 9.5], [1.41, 4.99, 6.54], [9.5, 7.95, 1.72], [6.88, 0.16, 4.73], [9.59, 4.86, 4.66], [6.83, 2.32, 8.81], [0.13, 1.08, 2.15], [3.55, 5.59, 2.11], [1.44, 2.48, 8.14], [8.74, 7.85, 8.52], [0.94, 6.04, 0.59], [5.07, 8.03, 1.12], [1.46, 0.05, 6.13], [3.75, 3.97, 4.72], [9.53, 1.74, 8.84]]}}, "density": {"method": "The volume that VASP's r²SCAN+rVV10 gave after the learned potential's quench.", "known_error": "It was 4% from the measured density (root mean square) in 45 oxide glasses and dense films.", "g_per_cm3": 2.65}, "thermal_conductivity": {"method": "Calculated by the harmonic theory of Allen and Feldman, in r²SCAN+rVV10 without spin, by our plane-wave PAW DFT code. That relaxed the cell's atoms again at its volume, to 0.003 eV/Å, and found its force constants by perturbation theory, at 500 eV and Γ. They were interpolated to 4×4×4 wavevectors, with the long-ranged forces of the Born charges. A mode's diffusivity sums its couplings to the others by the heat flux, and we gave that sum's delta function a Gaussian's standard deviation of 1.5 meV, which is four spacings of the lower half of the modes. The modes have Bose–Einstein statistics, and the structure is frozen at every temperature. Anharmonicity, the long free paths of sound waves, any electrons' heat and a film's interfaces are left out.", "known_error": "It usually reads low, and it failed its check on films. For about 55 bulk oxide glasses at room temperature, it gave a median 0.8 of the measured value, and 0.65 to 1.1 for eight in ten. About a quarter of those were measured as diffusivities, which we multiplied by our own heat capacities. For 19 oxide and nitride films the median was 0.8 too, but that range was 0.5 to 1.6, and it predicted the changes between one laboratory's films no better than assuming none. In–Zn and In–Ga–Zn oxides read 0.45 to 0.75, and no oxide of Hf or Zr could be checked. Other temperatures are nearly unchecked, and the cold values can be much lower still, as Si₃N₄'s was at 100 K.", "at_300_k_w_per_m_k": 1.06, "along_x_y_and_z_at_300_k_w_per_m_k": [1.16, 0.983, 1.03], "by_temperature_w_per_m_k": {"100 K": 0.506, "150 K": 0.727, "200 K": 0.878, "250 K": 0.983, "300 K": 1.06, "400 K": 1.16, "500 K": 1.22, "600 K": 1.26}}, "dielectric_response": {"method": "Perturbation theory in r²SCAN+rVV10 by our DFT code, on a shifted 2×2×2 mesh, with the ions' part from the harmonic modes at Γ. One soft mode can dominate that part in a cell.", "known_error": "These weren't themselves checked against measurements. In 356 oxide cells both constants were a median 2% above those of a method in VASP, whose static constant erred by about 25% against measured oxides. That one was 1.6 to 1.8 times too high for five of nine films with much La or Zr, and only 0.4 to 0.6 of the four highest measured constants, those of Nb₂O₅, SrTa₂O₆, LaLuO₃ and a bismuth borate.", "electronic_dielectric_constant": 2.46, "static_dielectric_constant": 6.17, "mean_born_charges_e": {"Al": 2.62, "Mg": 2.06, "O": -1.69, "Si": 3.14}}, "run_times": ["r²SCAN+rVV10 relaxation, perturbation theory with a field and Allen–Feldman sums in our DFT code (97 atoms): 380 s on 16 vCPUs (AMD EPYC)."]}